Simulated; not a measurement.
{"formula": "TiN", "space_group": "Fm-3m", "property": "sound speeds, the Debye temperature, and rough estimates of the thermal conductivity", "method": {"name": "Christoffel's equation for sound, starting from the crystal as relaxed in r²SCAN", "program": "dft", "run_in": "r²SCAN", "by_quantity": ["Debye temperature, longitudinal speed of sound, transverse speed of sound: r²SCAN, from the elastic constants"], "in_general": "The elastic constants, from strained cells in the ground state's own method, give the speeds and the Debye temperature. Cahill's model gives the conductivity of a glass, and Slack's formula a rough one for the crystal, with no scattering calculated and the anharmonicity guessed from Poisson's ratio. In our test on 51 measured crystals, with r²SCAN's elastic constants, Slack's was typically off by a factor of 2.6, either way. The ground state's own program gives the stresses. Our own scripts fit the elastic constants to them, and apply the published formulas."}, "structure": {"cell": {"a": 4.232}, "sites": [["Ti", "4a", 0, 0, 0], ["N", "4b", 0.5, 0.5, 0.5]], "relaxed_in": "r²SCAN", "starting_structure": "a measured one from the Crystallography Open Database"}, "values": {"longitudinal_sound_speed_of_a_polycrystal_in_km/s": 10.23, "shear_sound_speed_of_a_polycrystal_in_km/s": 6.11, "Debye_mean_of_the_sound_speeds_in_km/s": 6.75, "highest_sound_speed_in_any_direction_in_km/s": 10.71, "lowest_sound_speed_in_any_direction_in_km/s": 5.75, "acoustic_impedance_of_a_polycrystal_in_MRayl": 55.5, "Debye_temperature_from_the_elastic_constants_in_K": 949, "least_lattice_thermal_conductivity_at_300_K_by_Cahill's_model_in_W/(m_K)": 1.71, "lattice_thermal_conductivity_at_300_K_by_Slack's_formula_in_W/(m_K)": null}, "notes_on_the_results": {"notes": ["Sound, from the elastic constants by the DFT code's r²SCAN: in a polycrystal 10.23 km/s lengthwise and 6.11 in shear, from a bulk modulus of 298 GPa, a shear modulus of 202 GPa and a density of 5.42 g/cm³. Its acoustic impedance is 55.5 MRayl.", "The three waves' speeds in km/s are 10.71, 5.75 and 5.75 along a. Over all directions they range from 5.75 to 10.71.", "Debye temperature: 949 K, from a mean speed of 6.75 km/s, which is over the single crystal's directions and weights the slowest waves most.", "Cahill's model gives 1.71 W/(m K) at 300 K for the conductivity that its lattice would have as a glass, which is roughly the least that it could have.", "In r²SCAN it is a metal, whose electrons carry and scatter heat, so Slack's estimate is left out."]}, "run_times": {"this_calculation": ["r²SCAN relaxation in a fixed cell for the elastic constants, 2 runs (2 atoms, 27×27×27 k-mesh, 1 step): 8 to 20 s each on 16 vCPUs (Intel Xeon)."]}}